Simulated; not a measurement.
{"formula": "HfPd6Cu5", "space_group": "Cmmm", "property": "electric field gradients and quadrupole couplings", "method": {"name": "r²SCAN", "program": "our DFT code", "known_error": "In our tests on 74 crystals, 83 quadrupole couplings of various elements lay typically 10% from the measured ones, and within 25% four times in five, though small ones can be far off."}, "notes": ["The gradients are for atoms at rest. Vzz is the tensor's principal value of largest size. A coupling is the size of eQVzz/h, for the isotope's tabulated quadrupole moment Q (Stone, IAEA, INDC(NDS)-0833, 2021). A site's number counts its element's sites in the structure's order.", "Spin–orbit coupling is left out, which can move the gradients at and beside Hf. In our tests it moved some heavy elements' by next to nothing, and Bi's in Bi₂Se₃ by over half."], "caution": "Some of these results are doubtful; see the notes after them.", "values": {"sites": {"Hf": {"Vzz_1e21_V_per_m2": 3.03, "asymmetry": 0.98, "isotope": "177Hf", "quadrupole_coupling_size_MHz": 247, "highest_NQR_line_MHz": 47.6}, "Pd1": {"Vzz_1e21_V_per_m2": -7.35, "asymmetry": 0.74, "isotope": "105Pd", "quadrupole_coupling_size_MHz": 117, "highest_NQR_line_MHz": 32.4}, "Pd2": {"Vzz_1e21_V_per_m2": 7.21, "asymmetry": 0.29, "isotope": "105Pd", "quadrupole_coupling_size_MHz": 115, "highest_NQR_line_MHz": 33.9}, "Cu1": {"Vzz_1e21_V_per_m2": -0.26, "asymmetry": 0.39, "Vzz_axis": "along b", "isotope": "63Cu", "quadrupole_coupling_size_MHz": 1.41, "highest_NQR_line_MHz": 0.721}, "Cu2": {"Vzz_1e21_V_per_m2": -1.96, "asymmetry": 0.27, "Vzz_axis": "along c", "isotope": "63Cu", "quadrupole_coupling_size_MHz": 10.4, "highest_NQR_line_MHz": 5.26}, "Cu3": {"Vzz_1e21_V_per_m2": -0.98, "asymmetry": 0.83, "Vzz_axis": "along c", "isotope": "63Cu", "quadrupole_coupling_size_MHz": 5.19, "highest_NQR_line_MHz": 2.87}}}, "structure": {"cell": {"a": 4.036, "b": 12.025, "c": 6.884}, "sites": [["Hf", "2a", 0, 0, 0], ["Pd", "4l", 0, 0.5, 0.2568], ["Pd", "8n", 0, 0.1684, 0.2562], ["Cu", "2d", 0, 0, 0.5], ["Cu", "4i", 0, 0.3288, 0], ["Cu", "4j", 0, 0.3357, 0.5]], "relaxed_in": "r²SCAN", "starting_structure": "a calculated one from the Alexandria database"}, "ground_state": {"method": "r²SCAN", "program": "our DFT code", "energy_above_hull_meV_per_atom": 30, "magnetic_order": "none"}, "notes_on_the_results": {"notes": ["At Cu1, a coarser mesh of k-points changes the gradient by 10%.", "By Löwdin's projections, Cu1's d orbitals hold 9.79 electrons, and dxy + dx²−y² − (dxz + dyz)/2 − dz² is +0.01, with z along the axis of Vzz; Cu2's d orbitals hold 9.75 electrons, and dxy + dx²−y² − (dxz + dyz)/2 − dz² is −0.01, with z along the axis of Vzz; Cu3's d orbitals hold 9.79 electrons, and dxy + dx²−y² − (dxz + dyz)/2 − dz² is 0.00, with z along the axis of Vzz. These counts move charge from anions to cations, so they compare only between sites with like neighbours, and to about 0.03 electron. A positive imbalance makes Vzz more positive, but uneven p orbitals, which aren't counted, often outweigh it.", "The gradient at Pd1 and Pd2 is what is left of large parts that cancel. In our repeats of gradients over 0.3 × 10²¹ V/m² that passed our other checks, our DFT code's and VASP's sizes differed by over a quarter at 3 of 36 sites of Pd and 12 of 55 of Pt.", "At Hf, Pd1 and Pd2, a coarser mesh of k-points may change the gradient by up to a quarter, or by 0.04 × 10²¹ V/m² where it is small.", "Where the asymmetry is near 1, Vzz's sign and axis say little."]}, "run_times": {"this_property": ["Our DFT code, r²SCAN single point with electric field gradients (12 atoms, 1,120 k-points): 20 s on 16 vCPUs (AMD EPYC).", "Our DFT code, r²SCAN single point with electric field gradients (12 atoms, 480 k-points): 80 s on 4 vCPUs (Intel Xeon).", "Our DFT code, r²SCAN single point (12 atoms, 480 k-points): 1.7 min on 4 vCPUs (Intel Xeon).", "Together these used 17 vCPU-minutes."]}}